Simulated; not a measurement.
{"formula": "Cs2S2", "space_group": "Immm", "property": "lattice thermal conductivity", "of": {"temperature_K": 600}, "method": {"name": "the phonons' Boltzmann equation by relaxation times, with three-phonon and isotope scattering, and wave-like tunnelling between branches, on forces from r²SCAN+rVV10", "program": "The DFT code and phono3py 4.13, with our own scripts for the force constants", "known_error": "In our tests near 300 K, some in PBEsol, crystals that were too anharmonic for this method or had imaginary modes came out at 0.3 to 4 times the measured value."}, "notes": ["Wavevectors q are in the reciprocal axes of the conventional cell.", "The remaining notes are on the crystal's structure and ground state.", "A real form can lie above another if it is made at high pressure or temperature. DFT can also misrank two forms, as r²SCAN puts rutile above anatase, and hcp Co above bcc.", "The gap in r²SCAN+rVV10 is typically 20 to 30% too narrow, by our tests."], "caution": "Some of these results are doubtful; see the notes after them.", "values": {"conductivity_W_per_m_K": null}, "structure": {"cell": {"a": 5.091, "b": 7.387, "c": 8.821}, "sites": [["Cs", "4i", 0, 0, 0.2615], ["S", "4g", 0, 0.3571, 0]], "relaxed_in": "r²SCAN+rVV10", "starting_structure": "a measured one from the Crystallography Open Database"}, "ground_state": {"method": "r²SCAN+rVV10", "program": "dft", "energy_above_hull_meV_per_atom": 12, "magnetic_order": "none"}, "notes_on_the_results": {"notes": ["The conductivity isn't settled, since the fitted force constants give imaginary phonons, among them a long sound wave of 0.6i cm⁻¹ at q = (1/17, 0, 0) (in the Brillouin zone of Immm), moving the atoms mostly along c, with 80% of its kinetic energy on Cs and 20% on S, which may be the fit's error or a real instability.", "With the imaginary modes simply left out, phono3py gives 1.9 W/(m K) at 600 K, as a mean over directions, with principal values from 0.70 to 3.3. That is by relaxation times and tunnelling, and without four-phonon scattering. It may be far off, and counts as no value. In our test in DFT, five real crystals with modes of up to 110i cm⁻¹ came out at 0.3 to 1.9 times their measured conductivities.", "In its harmonic spectrum, by frozen waves, a mode at Γ or on the zone's boundary is too soft, beside the calculation's noise, to be sure of its frequency or that it's real.", "The remaining notes are on the crystal's structure and ground state.", "Its volume ends 6% smaller and its cell's c ends 8% shorter than in the measured structure from which it began, which is beyond the usual error.", "The crystal lies 12 meV per atom above another structure of this formula, one built by analogy with a form of CsTe, in space group Pbam."]}, "run_times": {"this_property": ["Drawing of randomly displaced supercells: 1 s on 4 vCPUs (Intel Xeon).", "r²SCAN+rVV10 single point, 80 runs: from 5 s (24 atoms, 2×2×2 k-mesh) to 19 s (32 atoms, 16 k-points) on 16 vCPUs, summing to 11 min.", "r²SCAN+rVV10 single point, 52 runs: from 10 s (16 atoms, 9 k-points) to 19 s (32 atoms, 4 k-points) on 4 vCPUs (AMD EPYC), summing to 13 min.", "r²SCAN DFPT permittivity and Born charges with their ground state (4 atoms, 96 k-points, further k-points of its own for the field's response): 14 s on 4 vCPUs (AMD EPYC).", "phono3py, harmonic phonons, after a fit of force constants to given forces (4 atoms, 3,366 q-points): 13 s on 16 vCPUs (AMD EPYC).", "phono3py, phonon Boltzmann transport by relaxation times with three-phonon scattering, after a fit of force constants to given forces (4 atoms, 3,366 q-points): 3.7 min on 16 vCPUs (AMD EPYC).", "Together these used 5.0 vCPU-hours."]}}